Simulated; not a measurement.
{"formula": "AgS2", "space_group": "P2/c", "property": "plasma frequency and Fermi velocity", "method": {"name": "r²SCAN", "program": "The DFT code and BoltzTraP2 26.3.1", "known_error": "In our tests on 28 metals, its plasma frequencies missed the measured ones by 13% in the median and were mostly too high, most of all in the magnets Fe and FeSn, at 1.7 and 2.6 times the measured."}, "notes": ["BoltzTraP2 interpolated the bands from 1717 irreducible k-points. The sums over the Fermi surface are at 300 K, without spin–orbit coupling. The plasma frequency is Drude's, unscreened. All electrons are taken to have one mean free path λ, which isn't calculated. Correlations that make electrons heavier are left out.", "The remaining notes are on the crystal's structure and ground state.", "r²SCAN puts Cu's and Ag's filled d levels too high, so such a compound's gap is typically 0.6 to 1.1 eV too narrow, and can close."], "caution": "Some of these results are doubtful; see the notes after them.", "structure": {"cell": {"a": 8.118, "b": 4.154, "c": 8.753, "beta": 121.64}, "sites": [["Ag", "2a", 0, 0, 0], ["Ag", "2f", 0.5, 0.4947, 0.25], ["S", "4g", 0.2095, 0.3507, 0.4524], ["S", "4g", 0.284, 0.0882, 0.3006]], "relaxed_in": "r²SCAN", "starting_structure": "a calculated one from the Alexandria database"}, "values": {"plasma_frequency_eV": 1.17, "rms_fermi_velocity_1e5_m_per_s": 2.75, "resistivity_times_mean_free_path_1e-16_ohm_m2": 106, "lowest_plasma_frequency_eV": 0.73, "highest_plasma_frequency_eV": 1.42, "resistivity_times_mean_free_path_along_best_axis_1e-16_ohm_m2": 74.6, "resistivity_times_mean_free_path_along_worst_axis_1e-16_ohm_m2": 250}, "ground_state": {"method": "r²SCAN", "program": "dft", "energy_above_hull_meV_per_atom": 72, "magnetic_order": "none"}, "notes_on_the_results": {"notes": ["The plasma frequency is 1.42 eV at 4° from [10−1], 1.24 along [101] and 0.73 along b, with a root mean square of 1.17. On their own k-mesh, these sums have 0.14 states per eV and atom at the Fermi level.", "The resistivity times λ is 74.6 × 10⁻¹⁶ Ω m² at 4° from [10−1], 90.7 along [101] and 250 along b, with a harmonic mean of 106.", "In this method it has few carriers, whose number rests on a slight overlap of the bands, so these figures are only rough.", "The remaining notes are on the crystal's structure and ground state.", "The crystal lies 72 meV per atom above another structure of this formula, one built by analogy in space group Pa-3."]}, "run_times": {"this_property": ["r²SCAN single point with band energies, 8 runs (12 atoms, 180 k-points): from 17 s (bands at 91 k-points) to 42 s (bands at 859 k-points) on 16 vCPUs (Intel Xeon), summing to 4.2 min.", "BoltzTraP2, band interpolation and Boltzmann transport, 4 runs (12 atoms, 4 bands): from 3 s (91 irreducible k-points) to 12 s (1,717 irreducible k-points) on 4 vCPUs (AMD EPYC), summing to 22 s.", "Together these used 68 vCPU-minutes."]}}